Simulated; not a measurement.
{"formula": "La6GaSn2", "space_group": "P-62m", "property": "electric field gradients and quadrupole couplings", "method": {"name": "r²SCAN", "program": "dft", "known_error": "In our tests on 74 crystals, none a known magnet or with a U, 83 quadrupole couplings lay typically 10% from the measured ones, but small ones can be far off, and in four salts with nearly degenerate d orbitals Fe's Mössbauer splittings were mostly 1.6 to 3 times too large."}, "notes": ["The gradients are for atoms at rest. Vzz is the tensor's principal value of largest size. A coupling is the size of eQVzz/h, for the isotope's tabulated quadrupole moment Q (Stone, IAEA, INDC(NDS)-0833, 2021). A site's number counts its element's sites in the structure's order.", "Spin–orbit coupling is left out, which can move the gradients at and beside Sn. In our tests it moved some heavy elements' by next to nothing, and Bi's in Bi₂Se₃ by over half.", "The remaining notes are on the crystal's structure and ground state.", "r²SCAN can give a metal moments that are too large, or that the real one lacks, and can choose the wrong order."], "caution": "Some of these results are doubtful; see the notes after them.", "structure": {"cell": {"a": 8.704, "c": 4.603}, "sites": [["La", "3f", 0.4133, 0, 0], ["La", "3g", 0.7538, 0, 0.5], ["Ga", "1a", 0, 0, 0], ["Sn", "2d", "1/3", "2/3", 0.5]], "relaxed_in": "r²SCAN", "starting_structure": "a calculated one from the Alexandria database"}, "values": {"sites": {"La1": {"Vzz_1e21_V_per_m2": 8.95, "asymmetry": 0.26, "isotope": "139La", "quadrupole_coupling_size_MHz": 44.6, "highest_NQR_line_MHz": 9.49}, "La2": {"Vzz_1e21_V_per_m2": -1.27, "asymmetry": 0.71, "isotope": "139La", "quadrupole_coupling_size_MHz": 6.31, "highest_NQR_line_MHz": 1.28}, "Ga": {"Vzz_1e21_V_per_m2": -3.83, "asymmetry": 0.01, "Vzz_axis": "along c", "isotope": "69Ga", "quadrupole_coupling_size_MHz": 15.9, "highest_NQR_line_MHz": 7.93}, "Sn": {"Vzz_1e21_V_per_m2": 5.11, "asymmetry": 0.0}}}, "ground_state": {"method": "r²SCAN", "program": "dft", "energy_above_hull_meV_per_atom": 0, "magnetic_order": "ferromagnetic"}, "notes_on_the_results": {"notes": ["By Löwdin's projections, Ga's p orbital along the axis of Vzz holds 0.79 electrons, and the two across it 0.84 each on average. These counts move charge from anions to cations, so they compare only between sites with like neighbours, and to about 0.03 electron. In our tests an imbalance of under 0.2 electron followed the gradient poorly.", "At La1, La2 and Sn, a coarser mesh of k-points may change the gradient by up to a quarter, or by 0.04 × 10²¹ V/m² where it is small.", "The gradients are those of the magnetic state, whose order, uneven filling of the orbitals or slight distortion can give a site a gradient or an asymmetry that the structure's symmetry forbids. Where it makes a site's atoms differ, the largest is given. Vzz runs from −1.27 to −1.20 at La2. An NQR line leaves out the hyperfine field of that order, which would split it.", "The remaining notes are on the crystal's structure and ground state.", "The crystal's relaxation began in space group Amm2 with 9 atoms in the primitive cell, and ended within 0.03 Å of the higher symmetry of space group P-62m."]}, "run_times": {"this_property": ["r²SCAN single point with electric field gradients, 2 runs (9 atoms, spin-polarised): 2.1 min (600 k-points) and 3.6 min (1,296 k-points) on 16 vCPUs (AMD EPYC).", "r²SCAN single point (9 atoms, 288 k-points, spin-polarised): 78 s on 16 vCPUs (AMD EPYC).", "Together these used 1.9 vCPU-hours."]}}